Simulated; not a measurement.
{"series": "Ru adatoms on faces of Ta", "what_changes": "the face", "about": "These values are gathered from the members' own records, and the series may have further members that aren't given here. A pair of members is compared in the methods that have both. The methods disagree on it if two put it in opposite orders, each by more than any stated margin, and it's otherwise too close to tell if one is within that margin. Signs are counted likewise. A percentage is null where the mean size is within the margin. Agreement between methods doesn't show that they're right.", "quantities": [{"quantity": "barrier for hopping, in the easiest direction, in eV", "methods_and_checks": ["Plane-wave PAW in the DFT code. Sites and paths were searched on a learned potential that was corrected to each member's first method, and were converged in every semilocal one, while any hybrid's values are single points. A barrier for hopping is the highest saddle on the lowest route that was found from the adatom's lowest site to a copy of it, less that site's energy. On flat faces, mostly of metals, r²SCAN+rVV10's barriers have a median error of 26% against 87 measurements, which misses our mark of 20%."], "members": [{"member": "Ta(100)", "r²SCAN+rVV10": 1.869, "PBEsol": 1.863, "RPBE": 1.869}, {"member": "Ta(110)", "r²SCAN+rVV10": 0.676, "PBEsol": 0.67, "RPBE": 0.649}], "agreement": {"margin": 0.02, "all methods": {"on_each_member's_sign": {"agree": 2, "disagree": 0}, "on_each_pair's_order": {"agree": 1, "disagree": 0}}, "PBEsol against r²SCAN+rVV10": {"on_each_member's_sign": {"agree": 2, "disagree": 0}, "on_each_pair's_order": {"agree": 1, "disagree": 0}, "mean_difference": -0.006, "mean_absolute_difference_as_percent_of_the_mean_size": 0.5, "mean_absolute_difference_in_changes_between_members_as_percent_of_their_mean_size": 0.0}, "RPBE against r²SCAN+rVV10": {"on_each_member's_sign": {"agree": 2, "disagree": 0}, "on_each_pair's_order": {"agree": 1, "disagree": 0}, "mean_difference": -0.0135, "mean_absolute_difference_as_percent_of_the_mean_size": 1.1, "mean_absolute_difference_in_changes_between_members_as_percent_of_their_mean_size": 2.3}}}, {"quantity": "adsorption energy, in eV", "methods_and_checks": ["Plane-wave PAW in the DFT code. Sites and paths were searched on a learned potential that was corrected to each member's first method, and were converged in every semilocal one, while any hybrid's values are single points. An adsorption energy is from the clean slab and the free atom, and is negative where the atom binds. Against 26 measured adsorption energies of metal atoms, nearly all on metals, r²SCAN+rVV10's median error is 26% (0.53 eV; always guessing the measured median gives 15%), and it binds too strongly in 21. That misses our mark of 10%."], "members": [{"member": "Ta(100)", "r²SCAN+rVV10": -7.724, "PBEsol": -8.703, "RPBE": -7.146}, {"member": "Ta(110)", "r²SCAN+rVV10": -6.925, "PBEsol": -7.766, "RPBE": -6.422}], "agreement": {"margin": 0.02, "all methods": {"on_each_member's_sign": {"agree": 2, "disagree": 0}, "on_each_pair's_order": {"agree": 1, "disagree": 0}}, "PBEsol against r²SCAN+rVV10": {"on_each_member's_sign": {"agree": 2, "disagree": 0}, "on_each_pair's_order": {"agree": 1, "disagree": 0}, "mean_difference": -0.91, "mean_absolute_difference_as_percent_of_the_mean_size": 12.4, "mean_absolute_difference_in_changes_between_members_as_percent_of_their_mean_size": 17.3}, "RPBE against r²SCAN+rVV10": {"on_each_member's_sign": {"agree": 2, "disagree": 0}, "on_each_pair's_order": {"agree": 1, "disagree": 0}, "mean_difference": 0.541, "mean_absolute_difference_as_percent_of_the_mean_size": 7.4, "mean_absolute_difference_in_changes_between_members_as_percent_of_their_mean_size": 9.4}}}]}